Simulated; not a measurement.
{"formula": "SrCa3O4", "space_group": "Pm-3m", "property": "elastic stiffness", "method": {"name": "r²SCAN, from the stresses under strains of about 1% with the atoms relaxed, at 0 K", "program": "dft", "known_error": "In our tests of r²SCAN on semiconductors and insulators without moments, the bulk modulus was typically 6% from the measured one (167 crystals), and the shear modulus 4%, mostly too high (57)."}, "notes": ["The constants are the independent ones, in Voigt's notation.", "The first three moduli are a polycrystal's, as Hill's means of Reuss's and Voigt's bounds, and they give the sound speeds and the Debye temperature. The hydrostatic bulk modulus is a single crystal's, in the limit of zero pressure. The minimum conductivity is Cahill's estimate of what vibrations alone would carry in the same solid fully disordered, at high temperature, and isn't the crystal's.", "An elastically stable crystal can still have unstable vibrations.", "The remaining notes are on the crystal's structure and ground state.", "The gap in r²SCAN is typically 20 to 30% too narrow, by our tests."], "values": {"bulk_modulus_GPa": 110, "shear_modulus_GPa": 74.3, "young_modulus_GPa": 182, "poisson_ratio": 0.22, "elastically_stable": true, "elastic_constants_GPa": {"C11": 216, "C12": 56.4, "C44": 70.8}, "density_g_per_cm3": 3.83, "hydrostatic_bulk_modulus_GPa": 110, "bulk_modulus_bounds_GPa": [110, 110], "shear_modulus_bounds_GPa": [74.1, 74.4], "universal_anisotropy_index": 0.02, "bulk_over_shear_modulus": 1.48, "young_moduli_along_x_y_z_GPa": [193, 193, 193], "linear_compressibilities_along_x_y_z_per_TPa": [3.04, 3.04, 3.04], "longitudinal_sound_speed_km_per_s": 7.38, "transverse_sound_speed_km_per_s": 4.4, "mean_sound_speed_km_per_s": 4.87, "debye_temperature_K": 592, "minimum_lattice_thermal_conductivity_W_per_m_K": 1.5}, "structure": {"cell": {"a": 4.901}, "sites": [["Sr", "1a", 0, 0, 0], ["Ca", "3c", 0, 0.5, 0.5], ["O", "1b", 0.5, 0.5, 0.5], ["O", "3d", 0.5, 0, 0]], "relaxed_in": "r²SCAN", "starting_structure": "a calculated one from the Materials Project"}, "ground_state": {"method": "r²SCAN", "program": "dft", "energy_above_hull_meV_per_atom": 45, "magnetic_order": "none"}, "run_times": {"this_property": ["r²SCAN relaxation in a fixed cell for the elastic constants, 2 runs (8 atoms, 256 k-points, 1 step): 5 to 6 s each on 4 vCPUs."]}}